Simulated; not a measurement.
{"formula": "MgO", "space_group": "Fm-3m", "property": "the electronic permittivity and Born charges in a chosen functional, on the same structure", "method": {"name": "the electrons' response, starting from the crystal as relaxed in r²SCAN", "program": "our DFT code", "settings": {"functional": "hse06"}, "run_in": "HSE06", "as_run": ["Our DFT code calculated the response to a field by perturbation theory in HSE06, on the structure from r²SCAN."], "by_quantity": ["birefringence: HSE06, on the structure from r²SCAN, of the electrons alone, at long wavelengths; in size", "electronic permittivity: HSE06, on the structure from r²SCAN", "refractive index: HSE06, on the structure from r²SCAN, of the electrons alone, at long wavelengths"], "in_general": "Perturbation theory in the chosen functional, with no U, gives the electrons' response to a uniform field, with local fields and exchange and correlation. The structure and magnetic order stay the ground state's, so a difference between functionals is the electrons' alone. Against about 20 crystals' measurements, the mean permittivity in PBEsol was typically 10% high, in r²SCAN 4% high and in HSE06 2% off, more at narrow gaps. Our DFT code, or in a repeat VASP, gives the permittivity and the Born charges, and our own scripts impose the crystal's symmetry and the charges' sum rule, and take square roots for the indices."}, "notes": ["Our DFT code calculated the response to a field by perturbation theory in HSE06, on the structure from r²SCAN."], "structure": {"cell": {"a": 4.204}, "sites": [["Mg", "4a", 0, 0, 0], ["O", "4b", 0.5, 0.5, 0.5]], "relaxed_in": "r²SCAN", "starting_structure": "a measured one from the Crystallography Open Database"}, "values": {"electronic_permittivity_in_HSE06": 2.97, "refractive_index_in_HSE06": 1.724, "birefringence_in_HSE06": 0}, "notes_on_the_results": {"notes": ["Electronic permittivity ε∞, with the ions held: 2.97. Well below the gap and above the vibrations, the mean gives a refractive index of 1.724.", "Born charges in e, as means over directions: Mg +1.99, O −1.99."]}, "run_times": {"this_calculation": ["Our DFT code, HSE06 single point (2 atoms, 5×5×5 k-mesh): 1 s on 16 vCPUs (Intel Xeon).", "Our DFT code, HSE06 DFPT permittivity and Born charges with their ground state (2 atoms, 5×5×5 k-mesh, 6×6×6 k-mesh for the field's response in a reduced basis, 4×4×4 k-mesh for the exact exchange in that response): 10 s on 16 vCPUs (Intel Xeon).", "Together these used 2.9 vCPU-minutes."]}}